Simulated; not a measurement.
{"formula": "Np2O5Cl4", "space_group": "P-1", "property": "orbital make-up of the electronic states", "method": {"name": "r²SCAN+rVV10, with Löwdin's projections of the states", "program": "our DFT code", "known_error": "In our tests on 61 crystals, our DFT code and VASP agreed within 0.05 eV on a centre and 1 point on a share nine times in ten, but another choice of orbitals often changes a share by 10 to 60% of itself, and typically moves a centre by 0.1 eV, or by 0.3 for an early metal's d and 0.7 for a metal's p."}, "notes": ["Our DFT code projects the states on free atoms' orbitals, made orthogonal by Löwdin's method, and our own script averages over energy, so counts and shares are approximate.", "A shell's centre is the mean energy of the middle 80% of its filled states, over all its element's atoms, and its marks are the means around their 10% and 90% points. Its count includes its share of the bonds, so a formally empty shell has one too.", "What a shell has below the lowest energy that is counted, as in the 2s bands of N, O and F, is left out, so its count can be short.", "Energies are from the valence-band top, and states are counted down to −12 eV. A shell may have gaps between its marks, so its centre is a mean and needn't be a level. Weight in a distant band can pull a mark far out, and the centre too.", "In reality the 5f states of Np are much changed by spin–orbit coupling and by correlation, which are left out, so their figures are only a rough guide.", "The shares of the highest filled and the lowest empty state are means over any states that are degenerate with them. Those within 0.3 eV can differ, since a flatter band nearby can outweigh that state.", "The rest of the states lies in shells that aren't named, such as most elements' outer s, or in no orbital, as between the atoms. Most metals' empty p shells aren't projected on, so their neighbours' counts and shares take in part of that weight.", "The d shell of Np is wide enough to take in part of the neighbours' states, so its weight in the filled states can be too high.", "The remaining notes are on the crystal's structure and ground state.", "Where empty 5f levels set the gap, that in r²SCAN+rVV10 can be far narrower than a hybrid functional's, and we haven't tested it against measurement.", "With spin–orbit coupling a gap in r²SCAN+rVV10 is usually too narrow, so it needn't be nearer the real one than the gap without."], "caution": "The crystal's structure or ground state is in some doubt; see the notes after the results.", "structure": {"cell": {"a": 5.128, "b": 6.628, "c": 7.659, "alpha": 71.84, "beta": 77.55, "gamma": 85.03}, "sites": [["Np", "2i", 0.091, 0.8927, 0.2639], ["O", "1a", 0, 0, 0], ["O", "2i", 0.194, 0.2585, 0.6407], ["O", "2i", 0.3741, 0.047, 0.191], ["Cl", "2i", 0.1864, 0.792, 0.616], ["Cl", "2i", 0.3479, 0.5813, 0.1893]], "relaxed_in": "r²SCAN+rVV10", "starting_structure": "a calculated one from the Alexandria database"}, "values": {"filled_shells": {"Np 6d": {"electrons_per_atom": 1.8, "centre_eV": -3.47, "lower_mark_eV": -4.3, "upper_mark_eV": -1.9}, "Np 5f": {"electrons_per_atom": 3.7, "centre_eV": -2.35, "lower_mark_eV": -3.6, "upper_mark_eV": -0.8}, "O 2p": {"electrons_per_atom": 4.2, "centre_eV": -3.11, "lower_mark_eV": -4.4, "upper_mark_eV": -1.2}, "Cl 3p": {"electrons_per_atom": 5.2, "centre_eV": -1.33, "lower_mark_eV": -2.9, "upper_mark_eV": -0.3}}, "shares_within_0.3_eV_of_the_valence_band_top_percent": {"Cl 3p": 70, "O 2p": 19, "Np 5f": 8, "the rest": 3}, "shares_within_0.3_eV_of_the_conduction_band_bottom_percent": {"Np 5f": 93, "Cl 3p": 5, "O 2p": 1, "the rest": 1}, "shares_of_the_highest_filled_state_percent": {"Cl 3p": 60, "O 2p": 27, "Np 5f": 10, "the rest": 3}, "shares_of_the_lowest_empty_state_percent": {"Np 5f": 98, "Cl 3p": 1}}, "ground_state": {"method": "r²SCAN+rVV10", "program": "our DFT code", "energy_above_hull_meV_per_atom": 104, "magnetic_order": "none"}, "notes_on_the_results": {"notes": ["The remaining notes are on the crystal's structure and ground state.", "The crystal's relaxation moved far from the starting structure."]}, "run_times": {"this_property": ["Our DFT code, r²SCAN+rVV10 single point with density of states (11 atoms, 80 k-points, 792-point k-mesh for the density of states): 31 s on 16 vCPUs (Intel Xeon)."]}}